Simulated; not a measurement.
{"formula": "Sr2Ni(PO4)2", "space_group": "P2_1/c", "property": "orbital make-up of the electronic states", "method": {"name": "r²SCAN+U (U = 2.4 eV on Ni), with Löwdin's projections of the states", "program": "our DFT code", "known_error": "In our tests on eleven compounds of Cr to Ni, VASP's U, which acts on other orbitals than our DFT code's, gave the d states 1 to 9 points more of the valence edge, in one made the lowest empty state another band's, and moved the d states' centre up by up to 0.4 eV and the anion's p down by up to 0.6 in the five where those were compared, while another choice of orbitals often changes a share by 10 to 60% of itself."}, "notes": ["Our DFT code projects the states on free atoms' orbitals, made orthogonal by Löwdin's method, and our own script averages over energy, so counts and shares are approximate.", "A shell's centre is the mean energy of the middle 80% of its filled states, over all its element's atoms, and its marks are the means around their 10% and 90% points. Its count includes its share of the bonds, so a formally empty shell has one too.", "What a shell has below the lowest energy that is counted, as in the 2s bands of N, O and F, is left out, so its count can be short.", "Energies are from the valence-band top, and states are counted down to −12 eV. A shell may have gaps between its marks, so its centre is a mean and needn't be a level. Weight in a distant band can pull a mark far out, and the centre too.", "The U lowers the filled states of the shell that it acts on and raises the empty ones, so these figures depend on its size.", "The shares of the highest filled and the lowest empty state are means over any states that are degenerate with them. Those within 0.3 eV can differ, since a flatter band nearby can outweigh that state.", "The rest of the states lies in shells that aren't named, such as most elements' outer s, or in no orbital, as between the atoms. Most metals' empty p shells aren't projected on, so their neighbours' counts and shares take in part of that weight.", "The empty d shell of Sr is projected on for the shares, and not for the counts.", "The d shell of Sr is wide enough to take in part of the neighbours' states, so its weight in the filled states can be too high.", "The remaining notes are on the crystal's structure and ground state.", "In our tests on oxides of divalent Mn or Ni, the gap in r²SCAN with a U was mostly too narrow, by up to 1.8 eV.", "r²SCAN+U can choose the wrong magnetic order, or give one to a crystal that really has none."], "caution": "The crystal's structure or ground state is in some doubt; see the notes after the results.", "values": {"filled_shells": {"Ni 3d": {"electrons_per_atom": 8.2, "centre_eV": -2.44, "lower_mark_eV": -5.1, "upper_mark_eV": -0.7}, "P 3p": {"electrons_per_atom": 1.0, "centre_eV": -5.11, "lower_mark_eV": -6.1, "upper_mark_eV": -2.8}, "O 2p": {"electrons_per_atom": 5.1, "centre_eV": -2.87, "lower_mark_eV": -6.1, "upper_mark_eV": -0.7}}, "shares_within_0.3_eV_of_the_valence_band_top_percent": {"O 2p": 79, "Ni 3d": 17, "Sr 4d": 1, "the rest": 2}, "shares_within_0.3_eV_of_the_conduction_band_bottom_percent": {"Ni 3d": 86, "O 2p": 9, "P 3p": 1, "Sr 4d": 1, "the rest": 4}, "shares_of_the_highest_filled_state_percent": {"O 2p": 79, "Ni 3d": 18, "Sr 4d": 1, "the rest": 2}, "shares_of_the_lowest_empty_state_percent": {"Ni 3d": 86, "O 2p": 8, "Sr 4d": 2, "P 3p": 1, "the rest": 3}, "other_spins_edge_below_the_valence_band_top_eV": 0.21, "other_spins_edge_above_the_conduction_band_bottom_eV": 0.24, "top_and_bottom_have_opposite_spins": true}, "structure": {"cell": {"a": 11.69, "b": 9.978, "c": 9.029, "beta": 97.47}, "sites": [["Sr", "4e", 0.153, 0.1495, 0.6662], ["Sr", "4e", 0.189, 0.727, 0.3382], ["Sr", "4e", 0.494, 0.6155, 0.6957], ["Ni", "2a", 0, 0, 0], ["Ni", "4e", 0.3244, 0.1094, 0.3739], ["P", "4e", 0.043, 0.0678, 0.2889], ["P", "4e", 0.2873, 0.0739, 0.9911], ["P", "4e", 0.374, 0.6011, 0.0625], ["O", "4e", 0.0215, 0.1558, 0.1428], ["O", "4e", 0.0562, 0.5767, 0.7298], ["O", "4e", 0.0633, 0.5824, 0.1308], ["O", "4e", 0.1515, 0.1172, 0.3873], ["O", "4e", 0.1651, 0.0203, 0.9343], ["O", "4e", 0.2948, 0.7073, 0.1155], ["O", "4e", 0.296, 0.1296, 0.1494], ["O", "4e", 0.3152, 0.1882, 0.8846], ["O", "4e", 0.3441, 0.045, 0.6025], ["O", "4e", 0.3572, 0.6019, 0.8883], ["O", "4e", 0.3737, 0.5384, 0.4701], ["O", "4e", 0.4985, 0.6321, 0.1322]], "relaxed_in": "r²SCAN+U (U = 2.4 eV on Ni)", "starting_structure": "a measured one from the Crystallography Open Database"}, "ground_state": {"method": "r²SCAN+U", "program": "our DFT code", "energy_above_hull_meV_per_atom": 0, "magnetic_order": "ferrimagnetic", "kind_of_order_is_decided_in_this_method": false}, "notes_on_the_results": {"notes": ["The remaining notes are on the crystal's structure and ground state.", "The magnetic order is undecided, since the lowest states are too close to rank with confidence.", "The gap depends on the order: in r²SCAN+U and on the same k-points, another state, with opposed spins and no net moment, has a gap that is 0.06 eV wider."]}, "run_times": {"this_property": ["Our DFT code, r²SCAN+U single point with density of states, 2 runs (78 atoms, 3×3×3 k-mesh, 210-point k-mesh for the density of states, spin-polarised): 13 to 15 min each on 16 vCPUs (AMD EPYC).", "Of these, the runs added for the analysis of the shells (methods run: r²SCAN+U) used 3.9 vCPU-hours.", "Of these, the runs added for the analysis of the band edges (methods run: r²SCAN+U) used 3.5 vCPU-hours.", "A calculation may also rest on runs that weren't added for it."]}}